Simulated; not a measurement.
{"formula": "In2Se3", "space_group": "Imm2", "property": "point defect", "of": {"defect": "F on Se's site", "site": ["Se", "2a", 0, 0, 0.2767]}, "method": {"name": "r²SCAN+rVV10 supercell at one k-point, searched from several starting structures in PBEsol, corrected for its size, and set against HSE06's band edges", "program": "VASP 6.6.1, with our DFT code for the band edges and the permittivity, and pydefect 0.10.1 for the correction"}, "notes": ["Charges from +1 to −1 were calculated, in a supercell of 50 atoms whose images lie 12.3 Å apart. There, at one mean-value k-point, away from Γ, VASP relaxed eleven defect structures with PBEsol, and then, with r²SCAN+rVV10, the best at each charge that the defect held. A relaxation stops, often at its first step in the second functional, once it is predicted to gain under 4 meV more in the first or 8 meV in the second, and that gain is counted. One that runs out of steps may have up to 50 meV left. The size correction (after Kumagai and Oba) uses a static permittivity of 9.5 to 16.2 by axis. Of two sites it is on the one that is lowest at a charge of +1, by 0.85 eV in PBEsol. Its other charges were started only there, and on another site its levels may differ.", "F₂ is taken as no richer than at 1000 K and 1 bar, and all else is at 0 K.", "Only the nearest neighbours are listed, so longer bonds may be left out."], "caution": "Some of these results are doubtful; see the notes after them.", "values": {"host_band_gap_eV": 1.13, "stable_charges": null, "transition_levels": [{"charges": "+1/0", "above_valence_band_eV": null, "below_conduction_band_eV": null}, {"charges": "0/-1", "above_valence_band_eV": null, "below_conduction_band_eV": null}], "formation_energy_with_fermi_level_at_valence_band_top_eV": {"+1": 0.1, "0": null, "-1": 2.28}, "formation_energy_with_fermi_level_in_mid_gap_eV": null, "growth_for_these_energies": {"favours_the_defect": "most", "chemical_potentials_from_elements_at_0_K_eV": {"F": -3.51, "Se": -0.57}, "in_equilibrium_with": ["solid In₁₁Se₁₆ (structure by analogy)", "solid InF₃ from the Materials Project"]}, "unpaired_electrons": {"+1": 0, "0": 1, "-1": 0}}, "structure": {"cell": {"a": 4.084, "b": 12.31, "c": 5.777}, "sites": [["In", "4d", 0, 0.1584, 0], ["Se", "2a", 0, 0, 0.2767], ["Se", "4d", 0, 0.3473, 0.2102]], "relaxed_in": "r²SCAN+rVV10", "starting_structure": "a guess, made by putting other elements into another crystal's structure, and relaxing or resizing it with learned potentials"}, "ground_state": {"method": "r²SCAN+rVV10", "program": "our DFT code", "energy_above_hull_meV_per_atom": 14, "magnetic_order": "none"}, "notes_on_the_results": {"notes": ["Aligned by the mean electrostatic potential, HSE06's valence-band top lies 0.32 eV below r²SCAN+rVV10's, and its conduction-band bottom 0.19 eV above r²SCAN+rVV10's, whose gap is 0.62 eV with the supercell's settings. Unless it is said below, a deep level stays put while those edges move, so its depth changes by that edge's shift.", "At a charge of +1, it has 2 In at 2.14 Å, where Se had 2 In at 2.52 Å, and lies 1.1 Å off the site. At a charge of −1, it has 2 In at 2.03 to 2.45 Å, where Se had 2 In at 2.52 Å, and lies 1.0 Å off the site, and one In atom has moved 0.9 Å towards the defect's site. At a charge of 0 the defect has the localised electron. 39% of its orbital is on one In, with 36% in all on three Se nearby. The In's bond to F, of 2.14 Å, lengthens by 0.14 Å, and its 3 bonds to Se, of 2.59 Å, lengthen by between 0.17 and 0.21 Å. The In moves 0.37 Å relative to those neighbours.", "These further numbers aren't settled. The distortion that traps the electron costs 0.70 eV, so that its light would peak at 0.38 eV.", "At a charge of 0 the electron is loosely trapped. In our tests such ones came out up to 1.1 eV deeper than in HSE06, so that charge's energy and levels aren't settled. That charge may be the lowest in mid-gap, so the energy there isn't settled.", "These numbers aren't settled, and are only for information. The charges that came out stable are +1, 0 and −1. With the Fermi level at the valence-band top, the formation energy came out at 1.18 eV at a charge of 0. A localised carrier's energy is from an orbital of the distorted cell without it, and moves with its band edge from r²SCAN to HSE06. Counted from the valence-band top, the runs put the level (+1/0) at 1.08 eV and the level (0/−1) at 1.10 eV. In mid-gap the formation energy came out at 0.66 eV.", "The remaining notes are on the crystal's structure and ground state.", "The crystal lies 14 meV per atom above another structure of this formula, one built by analogy with a form of In₂S₃, in space group I4_1/amd.", "Another structure of this formula, a measured one (COD 2106380) in space group P6_1, lies 10 meV per atom below the crystal.", "At its size, the gap in r²SCAN+rVV10 is typically 20 to 40% too narrow, by our tests, and can be under half the real one."], "on_the_method": {"known_error": "Twenty donors' levels were 0.15 eV from measured ones on average, but the seven deeper than 0.1 eV were 0.4 off and the worst 1.4; formation energies were 0.5 eV off for Schottky and Frenkel pairs, nearly all in halides, and a like calculation of neutral oxygen vacancies was 0.8 eV off."}}, "run_times": {"this_property": ["Our DFT code, r²SCAN single point, 2 runs (5 atoms): 4 s (64 k-points) and 12 s (243 k-points) on 4 vCPUs.", "Our DFT code, r²SCAN single point with band energies, 2 runs (5 atoms, 144 k-points): 8 s (bands at 8 k-points) and 21 s (bands at 163 k-points) on 4 vCPUs.", "Our DFT code, HSE06 single point with band energies (5 atoms, 135 k-points, bands at 1 k-point): 65 s on 16 vCPUs (Intel Xeon).", "Our DFT code, r²SCAN single point with band energies (5 atoms, 135 k-points, bands at 4 k-points): 9 s on 4 vCPUs (Intel Xeon).", "Our DFT code, r²SCAN DFPT Γ-point phonons, permittivity and Born charges with their ground state (5 atoms, 243 k-points, further k-points of its own for the field's response): 67 s on 16 vCPUs (Intel Xeon).", "pydefect, finite-size charge corrections, 14 runs: 2 to 5 s each on 4 vCPUs, summing to 36 s.", "Its runs, timed or not, include those on the perfect crystal, and any on an element, but not those behind its hull of competing phases."]}}